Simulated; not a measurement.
{"formula": "InSnF3", "space_group": "Cmcm", "property": "dielectric response", "method": {"name": "r²SCAN perturbation theory for the field, and r²SCAN+rVV10 finite displacements for the vibrations, at 0 K", "program": "dft", "known_error": "In our tests against measurements, in r²SCAN, electronic permittivities of main-group and closed-shell compounds were typically 4% too high (65 crystals)."}, "notes": ["The indices and the reflectance, at normal incidence, hold well below the gap and above the vibrations, and the polarisability is by Clausius and Mossotti's relation. A single permittivity is a mean over directions, and the single index and the reflectance follow from the mean electronic permittivity. The principal indices are listed lowest first, and the birefringence is their spread.", "Tensors have x along a and y in the plane of a and b, and a Born tensor is that of the atom at its site's listed position, with a row for each direction of the field. An element's sites are numbered in the structure's order.", "The listed frequencies are harmonic, at Γ and transverse, with each degenerate set given once, and a negative one is imaginary. Stability away from Γ wasn't calculated.", "The values leave out spin–orbit coupling.", "The remaining notes are on the crystal's structure and ground state.", "The gap of a halide in r²SCAN+rVV10 is typically 25 to 35% too narrow, by our tests."], "values": {"static_permittivity": null, "electronic_permittivity": 4.47, "ionic_permittivity": null, "refractive_index": 2.11, "principal_refractive_indices": [2.037, 2.041, 2.256], "birefringence": 0.218, "reflectance_below_the_gap": 0.128, "electronic_polarisability_Å3_per_formula_unit": 11.8, "static_permittivity_tensor": null, "electronic_permittivity_tensor": [[4.17, 0, 0], [0, 4.15, 0], [0, 0, 5.09]], "born_charges_e": [{"site": "In", "mean": 2.07, "tensor": [[1.86, 0, 0], [0, 2.15, 0], [0, 0, 2.2]]}, {"site": "Sn", "mean": 2.98, "tensor": [[3.72, 0, 0], [0, 3.2, 0], [0, 0, 2.01]]}, {"site": "F1", "mean": -1.65, "tensor": [[-3.14, 0, 0], [0, -0.92, 0], [0, 0, -0.88]]}, {"site": "F2", "mean": -1.7, "tensor": [[-1.22, 0, 0], [0, -2.21, 0.01], [0, -0.46, -1.66]]}], "infrared_active_frequencies_cm-1": [-38, 49, 61, 107, 110, 141, 213, 240, 263, 361, 406], "permittivity_that_each_adds": null, "other_optical_frequencies_cm-1": [40, 40, 51, 60, 66, 103, 134, 135, 142, 172, 186, 214, 243, 258, 389, 431], "highest_polar_longitudinal_frequency_cm-1": 460}, "structure": {"cell": {"a": 4.329, "b": 14.129, "c": 6.049}, "sites": [["In", "4c", 0, 0.1669, 0.25], ["Sn", "4c", 0, 0.4262, 0.25], ["F", "4c", 0, 0.8889, 0.25], ["F", "8f", 0, 0.315, 0.0282]], "relaxed_in": "r²SCAN+rVV10", "starting_structure": "a calculated one from the Alexandria database"}, "ground_state": {"method": "r²SCAN+rVV10", "program": "dft", "energy_above_hull_meV_per_atom": 106, "magnetic_order": "none"}, "notes_on_the_results": {"notes": ["Light that passes straight through the layers has indices of 2.041 and 2.256, which differ by 0.215.", "The static permittivity is too unsure to count as a result. A vibration at Γ is imaginary, at 38i cm⁻¹, so in r²SCAN+rVV10 the crystal would distort, unless zero-point motion or heat holds it. The ions' response holds only at a minimum. Moving the atoms along the vibration at 38i cm⁻¹ would lower the space group to Cmc2_1. From the electrons and the real vibrations alone, the static permittivity would be 42.2 along a, 10.5 along b and 6.56 along c, with a mean of 19.7. That leaves out a polar vibration that came out imaginary or at zero, so a real crystal's value may be far higher for a field along that vibration's dipole.", "The lowest optical vibration's kinetic energy is 82% F and 17% In, and the highest one's 85% F and 15% Sn.", "By site, the lowest vibration's kinetic energy is 48% F2, 34% F1 and 17% In.", "The structure's symmetry forbids piezoelectricity."]}, "run_times": {"this_property": ["r²SCAN+rVV10 finite-difference Γ-point phonons with their ground state (10 atoms, 120 k-points): 73 s on 16 vCPUs (Intel Xeon).", "r²SCAN DFPT permittivity and Born charges with their ground state (10 atoms, 120 k-points, 420-point k-mesh for the density and further k-points of its own for the field's response): 40 s on 16 vCPUs (AMD EPYC).", "Together these used 30 vCPU-minutes."]}}